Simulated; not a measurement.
{"formula": "Ca2MgAl2Si3O12", "space_group": "P-1", "property": "refractive index and optical absorption", "method": {"name": "r²SCAN by independent particles, moved to HSE06's gap, without excitons, local fields, phonons or spin–orbit coupling", "program": "dft", "known_error": "In our tests on 54 crystals with direct gaps over 1.2 eV, it missed the refractive index measured below the gap by 3% on average, while Abbe numbers were about a quarter too high, and absorption near the edge was often only half the measured."}, "notes": ["The onsets share the error of HSE06's gap. In our tests on 19 crystals other than halides to which it gave over 6 eV, HSE06 missed the measured gap, mostly an edge of absorption, by 0.65 eV on average, and was usually too narrow.", "The remaining notes are on the crystal's structure and ground state.", "The gap in r²SCAN is typically 20 to 30% too narrow, by our tests."], "caution": "The crystal's structure or ground state is in some doubt; see the notes after the results.", "values": {"refractive_index_at_long_wavelengths": 1.67, "electronic_permittivity": 2.8, "refractive_index_at_589_nm": 1.69, "refractive_index_at_589_nm_by_polarisation": {"at 45° from c": 1.67, "at 48° from a": 1.69, "at 46° from c": 1.7}, "birefringence_at_long_wavelengths": 0.029, "birefringence_at_589_nm": 0.03, "abbe_number": 74, "onset_of_direct_absorption_at_1_per_μm_eV": 7.05, "onset_above_band_gap_eV": 0.14, "onset_of_direct_absorption_at_10_per_μm_eV": 8.07, "direct_absorption_at_589_nm_per_μm": 0, "efficiency_of_an_ideal_solar_cell_0.5_μm_thick_by_direct_absorption_percent": 0.0}, "measured": ["Measured on CaMg0.5AlSi1.5O6 (alloy, clinopyroxene, C2/c): refractive index 1.714 (at 589 nm, greatest principal value).", "Measured on CaMg0.5AlSi1.5O6 (alloy, clinopyroxene, C2/c): refractive index 1.682 (at 589 nm, least principal value)."], "structure": {"cell": {"a": 6.505, "b": 6.546, "c": 10.558, "alpha": 78.29, "beta": 77.72, "gamma": 84.21}, "sites": [["Ca", "2i", 0.1887, 0.3094, 0.3766], ["Ca", "2i", 0.1953, 0.2963, 0.8707], ["Mg", "2i", 0.4049, 0.0947, 0.1257], ["Al", "2i", 0.314, 0.6105, 0.6079], ["Al", "2i", 0.4115, 0.0844, 0.6212], ["Si", "2i", 0.1147, 0.8113, 0.3624], ["Si", "2i", 0.1221, 0.7996, 0.8608], ["Si", "2i", 0.3076, 0.6238, 0.1139], ["O", "2i", 0.1096, 0.1059, 0.0896], ["O", "2i", 0.1233, 0.096, 0.5943], ["O", "2i", 0.1234, 0.6821, 0.2411], ["O", "2i", 0.1269, 0.6518, 0.7529], ["O", "2i", 0.1574, 0.6303, 0.4877], ["O", "2i", 0.1737, 0.6324, 0.9956], ["O", "2i", 0.2997, 0.9739, 0.3239], ["O", "2i", 0.3054, 0.9663, 0.806], ["O", "2i", 0.3885, 0.3903, 0.1647], ["O", "2i", 0.395, 0.3516, 0.6534], ["O", "2i", 0.4769, 0.7989, 0.0698], ["O", "2i", 0.4806, 0.8192, 0.5636]], "relaxed_in": "r²SCAN", "starting_structure": "a calculated one from the Materials Project"}, "ground_state": {"method": "r²SCAN", "program": "dft", "energy_above_hull_meV_per_atom": 6, "magnetic_order": "none"}, "notes_on_the_results": {"notes": ["Every transition is moved up by 1.05 eV, which makes the least direct gap 6.92 eV, as in HSE06. That is also its band gap, to within 0.02 eV.", "The transition across r²SCAN's least direct gap, at Γ, is allowed: its Kane energy 2|p|²/m is 1.17 eV, as a mean over polarisations. Another strong transition lies only 0.12 eV higher, and isn't counted.", "Some polarisation reaches 1 per μm at 6.94 eV, and at 7.53 eV all of them do, a spread of 0.58 eV. The first polarisation lies at 38° from a and the last at 29° from b, 85° apart.", "Up to 14 eV, the mean ε₂, smoothed by 0.1 eV, has a peak of 3.7 at 10.8 eV.", "The remaining notes are on the crystal's structure and ground state.", "Learned potentials relaxed some other structures of this formula and put them higher, and DFT didn't calculate them, so one may still be lower."]}, "run_times": {"this_property": ["HSE06 single point with band energies (40 atoms, 18 k-points, bands at 7 k-points): 37 s on 16 vCPUs (AMD EPYC).", "r²SCAN single point with independent-particle optics (40 atoms, 50 k-points, 248 bands, k·p interpolation between the k-points): 59 s on 16 vCPUs (AMD EPYC).", "r²SCAN single point with independent-particle optics (40 atoms, 50 k-points, 1 k-point for the optics, 93 empty bands): 36 s on 16 vCPUs (Intel Xeon).", "Together these used 35 vCPU-minutes."]}}